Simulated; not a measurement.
{"formula": "LaSc3S6", "space_group": "P2_1/m", "property": "spin–orbit splittings at the band edges", "method": {"name": "r²SCAN with spin–orbit coupling", "program": "dft", "known_error": "In our tests on 11 semiconductors with no atom heavier than tellurium, r²SCAN's split-off energies were typically 5% under the measured ones (in Carrier and Wei, arXiv:cond-mat/0403409), while its gaps are usually too narrow, and its spin splittings have had only one test against measurement (Sakano et al., arXiv:1205.3005)."}, "notes": ["The bands, and so the gap, were made self-consistent with spin–orbit coupling, with no atom moved.", "The crystal has an inversion, which with time reversal keeps every level twofold, so no band's spins are split."], "values": {"r²SCAN_gap_without_the_coupling_eV": 0.97, "r²SCAN_gap_with_the_coupling_eV": 0.96, "valence_top_at": "Γ", "conduction_bottom_at": "Γ", "valence_spin_splitting_meV": 0, "valence_spin_splitting_coefficient_α_eV_Å": 0, "conduction_spin_splitting_meV": 0, "conduction_spin_splitting_coefficient_α_eV_Å": 0}, "structure": {"cell": {"a": 10.72, "b": 3.838, "c": 10.926, "beta": 109.42}, "sites": [["La", "2e", 0.0553, 0.25, 0.2008], ["Sc", "2e", 0.1612, 0.25, 0.5912], ["Sc", "2e", 0.4513, 0.25, 0.3364], ["Sc", "2e", 0.6766, 0.25, 0.9986], ["S", "2e", 0.1286, 0.25, 0.9649], ["S", "2e", 0.3892, 0.25, 0.5536], ["S", "2e", 0.477, 0.25, 0.1117], ["S", "2e", 0.7189, 0.25, 0.7654], ["S", "2e", 0.7952, 0.25, 0.252], ["S", "2e", 0.9189, 0.25, 0.5847]], "relaxed_in": "r²SCAN", "starting_structure": "a calculated one from the Alexandria database"}, "ground_state": {"method": "r²SCAN", "program": "dft", "energy_above_hull_meV_per_atom": 32, "magnetic_order": "none"}, "notes_on_the_results": {"notes": ["Without the coupling, neither edge is a threefold level that lies clear of the other bands, so no split-off energy is given.", "The remaining notes are on the crystal's structure and ground state.", "At its size, the gap in r²SCAN is typically 20 to 40% too narrow, by our tests, and can be under half the real one."]}, "run_times": {"this_property": ["r²SCAN+SOC single point with band energies (20 atoms, 40 k-points, with a search for the band edges over many further k-points): 32 s on 16 vCPUs (AMD EPYC)."]}}